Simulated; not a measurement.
{"formula": "C3H18N3Na3O9S3", "space_group": "R-3", "property": "Bader charges", "method": {"name": "r²SCAN+rVV10, with Bader's analysis of the density", "program": "our DFT code", "known_error": "In our tests on over 100 crystals, our DFT code's and VASP's mean charges of an element differed by 0.01 e in the median, and by about 0.3 e at most, in perchlorates, where our DFT code's match a calculation with all the electrons."}, "notes": ["A Bader charge is not an oxidation state: in a salt it's usually smaller, and in an alloy it also counts how the atoms share the space.", "Our own script averages the atoms' charges, and gives any maximum of the density on a bond between two like atoms of a non-metal or metalloid to those atoms.", "The remaining notes are on the crystal's structure and ground state.", "The gap in r²SCAN+rVV10 is typically 20 to 30% too narrow, by our tests."], "structure": {"cell": {"a": 17.378, "c": 9.458}, "sites": [["Na", "18f", 0.0316, 0.4244, 0.4302], ["C", "18f", 0.0385, 0.9501, 0.2619], ["O", "18f", 0.0124, 0.7087, 0.6883], ["O", "18f", 0.0816, 0.5394, 0.254], ["O", "18f", 0.0918, 0.5546, 0.5806], ["N", "18f", 0.0394, 0.9487, 0.737], ["H", "18f", 0.0318, 0.2747, 0.2866], ["H", "18f", 0.0385, 0.609, 0.3075], ["H", "18f", 0.0786, 0.8929, 0.8616], ["H", "18f", 0.0929, 0.9001, 0.6321], ["H", "18f", 0.0937, 0.5438, 0.1527], ["H", "18f", 0.1081, 0.557, 0.6796], ["S", "18f", 0.0874, 0.8849, 0.2542]], "relaxed_in": "r²SCAN+rVV10", "starting_structure": "a calculated one from the Materials Project"}, "values": {"mean_charges_e": {"Na": 0.89, "C": 0.87, "O": -1.26, "N": -1.3, "H": 0.6, "S": -0.3}, "mean_basin_volumes_Å3": {"Na": 8.6, "C": 7.5, "O": 19.9, "N": 13.9, "H": 2.2, "S": 31.4}}, "ground_state": {"method": "r²SCAN+rVV10", "program": "our DFT code", "energy_above_hull_meV_per_atom": 56, "magnetic_order": "none"}, "notes_on_the_results": {"notes": ["The basins leave out 2% of the cell, where the density is under 0.001 electrons per bohr³."]}, "run_times": {"this_property": ["Our DFT code, r²SCAN+rVV10 single point with Bader charges (78 atoms, 4×4×4 k-mesh): 38 s on 16 vCPUs (AMD EPYC)."]}}